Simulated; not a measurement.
{"formula": "CsLaZnSe3", "space_group": "Cmcm", "property": "relaxed structure and formation energy", "method": {"name": "r²SCAN+rVV10", "program": "dft"}, "notes": ["A learned potential took the relaxation's first steps, and DFT finished it. No distortion of lower symmetry was looked for, except any that an order of spins or orbitals brings, so the crystal may be unstable against one.", "The hull is built from a list of measured and predicted phases of these elements, in the same method. Most of those were relaxed by a learned potential and then loosely by DFT, which in a few left the potential's cell as it was.", "A label such as Se1 counts that element's sites, in the structure's order.", "The formation energy is relative to bcc Cs, double hcp La, hcp Zn and trigonal Se.", "Our list of phases has no other structure of this formula, so none was compared.", "The gap in r²SCAN+rVV10 is typically 20 to 30% too narrow, by our tests."], "values": {"formation_energy_eV_per_atom": -1.677, "energy_above_hull_meV_per_atom": 0, "cohesive_energy_eV_per_atom": 4.14, "band_gap_eV": 2.57, "gap_is_direct": true, "least_direct_gap_eV": 2.57, "density_g_per_cm3": 4.94, "volume_Å3_per_atom": 32.18, "magnetic_order": "none", "dimensions_of_bonding": 3, "is_polar": false, "nearest_neighbours_Å": {"Zn–Se": 2.43, "La–Se": 2.98, "Cs–Se": 3.63}, "neighbours": {"Cs": "8 Se (2 at 3.63, 4 at 3.68 and 2 at 4.09 Å) and 2 Zn at 4.05 Å", "La": "6 Se (2 at 2.98 and 4 at 3.00 Å) [LaSe₆ octahedron, angles 86 to 94°]", "Zn": "4 Se (2 at 2.43 and 2 at 2.62 Å) [ZnSe₄ tetrahedron, angles 107 to 116°]", "Se1": "2 Zn at 2.62 Å (111° apart), 2 La at 2.98 Å and 2 Cs at 3.63 Å", "Se2": "1 Zn at 2.43 Å, 2 La at 3.00 Å and 3 Cs (2 at 3.68 and 1 at 4.09 Å)"}, "shortest_distances_of_other_pairs_Å": {"La–Zn": 3.64}, "lowest_mixture_of_other_formulas": [{"formula": "Cs2Zn3Se4", "space_group": "Ibam", "share_of_atoms": 0.5, "formation_energy_eV_per_atom": -1.108, "structure_is_by_analogy": true}, {"formula": "La2Se3", "space_group": "Pnma", "share_of_atoms": 0.278, "formation_energy_eV_per_atom": -2.356, "structure_is_by_analogy": true}, {"formula": "CsLaSe2", "space_group": "R-3m", "share_of_atoms": 0.222, "formation_energy_eV_per_atom": -2.095, "structure_is_by_analogy": true}], "energy_above_that_mixture_meV_per_atom": -3}, "structure": {"cell": {"a": 4.309, "b": 15.659, "c": 11.445}, "sites": [["Cs", "4c", 0, 0.2603, 0.25], ["La", "4a", 0, 0, 0], ["Zn", "4c", 0, 0.5414, 0.25], ["Se", "4c", 0, 0.9464, 0.25], ["Se", "8f", 0, 0.377, 0.5695]], "relaxed_in": "r²SCAN+rVV10", "before_relaxation": {"source": "a calculated one from the Open Quantum Materials Database", "space_group": "Cmcm", "cell": {"a": 4.346, "b": 16.146, "c": 11.522}, "sites": [["Cs", "4c", 0, 0.2555, 0.25], ["La", "4a", 0, 0, 0], ["Zn", "4c", 0, 0.5368, 0.25], ["Se", "4c", 0, 0.9438, 0.25], ["Se", "8f", 0, 0.3814, 0.5701]]}}, "notes_on_the_results": {"notes": ["Through its 6 Se, La shares edges with 2 La and 4 Zn, and corners with 2 La (La–Se–La 147°). Through its 4 Se, Zn shares edges with 4 La, and corners with 2 Zn (Zn–Se–Zn 111°). That count leaves out Cs.", "The relaxed crystal is itself among the listed phases, one built by analogy with a form of CsSmZnSe₃.", "No moments survive from a start with parallel spins.", "The band gap is direct, at Γ."], "on_the_method": {"known_error": "On compounds with a large volume per atom in our tests, it missed measured formation enthalpies by 0.06 eV per atom and volumes by 1.7% on average. Its competing phases and elements may have used any of our builds. Put on one zero, their energies agreed within 0.13 meV per atom in nine of ten, but about one magnetic run in fifty ended in another state."}}, "run_times": {"relaxation_and_ground_state": ["The learned potential PET-MAD, first guess at the structure, which DFT may not use (12 atoms): 15 s on 4 vCPUs (AMD EPYC).", "r²SCAN+rVV10 single point, 2 runs (12 atoms): 23 s (24 k-points, spin-polarised) and 28 s (120 k-points) on 4 vCPUs (Intel Xeon).", "r²SCAN+rVV10 relaxation (12 atoms, 24 k-points, 5 steps): 23 s on 4 vCPUs (Intel Xeon).", "r²SCAN+rVV10 single point with band energies (12 atoms, 24 k-points, bands at 49 k-points): 10 s on 16 vCPUs (Intel Xeon).", "r²SCAN+rVV10 single point with band energies (12 atoms, 24 k-points, bands at 4 k-points): 21 s on 4 vCPUs (Intel Xeon).", "Together these used 10 vCPU-minutes."]}}